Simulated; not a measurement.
{"formula": "ErYCBr2", "space_group": "P3m1", "property": "effective masses", "method": {"name": "r²SCAN+rVV10 without spin–orbit coupling or phonons, as the bare bands' conductivity masses, averaged over each edge's carriers at 300 K", "program": "Our DFT code and BoltzTraP2 26.3.1", "known_error": "We have no test with 4f electrons in the core, and in our tests against HSE06 with spin–orbit coupling, r²SCAN's mean masses were 8% off for the electrons of 12 semiconductors and 13% off for the holes of nine, which were mostly too light."}, "notes": ["A carrier's mass is the harmonic mean over directions.", "The distance to the next band is the least at one k-point, among the states within 0.1 eV of the edge.", "Real 4f levels, which are left out, can lie within the gap, and then take the place of a band edge.", "Spin–orbit coupling splits a degenerate valence top, and can make the holes' density-of-states mass lighter.", "The remaining notes are on the crystal's structure and ground state.", "Er is calculated as trivalent, with its 4f electrons held in the core, so their moment and levels are left out. Its PAW file is pslibrary's, regenerated with an added f projector that was set by agreement with VASP.", "The gap in r²SCAN+rVV10 is typically 20 to 30% too narrow, by our tests."], "structure": {"cell": {"a": 3.721, "c": 9.691}, "sites": [["Er", "1a", 0, 0, 0], ["Y", "1b", "1/3", "2/3", 0.2722], ["C", "1c", "2/3", "1/3", 0.134], ["Br", "1a", 0, 0, 0.4714], ["Br", "1b", "1/3", "2/3", 0.8047]], "relaxed_in": "r²SCAN+rVV10", "starting_structure": "a calculated one from the Open Quantum Materials Database"}, "values": {"electron_mass_mₑ": 0.5, "electron_masses_by_direction_mₑ": {"in the ab plane": 0.36, "along c": 2.5}, "electron_density_of_states_mass_mₑ": 1.6, "effective_density_of_conduction_states_at_300_K_per_cm3": 5e+19, "conduction_bottom_at": "M", "distance_to_the_next_conduction_band_eV": 3.34, "hole_mass_mₑ": 2.0, "hole_masses_by_direction_mₑ": {"in the ab plane": 1.4, "along c": 24}, "hole_density_of_states_mass_mₑ": 4.9, "effective_density_of_valence_states_at_300_K_per_cm3": 2.7e+20, "valence_top_at": "Γ", "distance_to_the_next_valence_band_eV": 0.0}, "ground_state": {"method": "r²SCAN+rVV10", "program": "our DFT code", "energy_above_hull_meV_per_atom": 2, "magnetic_order_without_4f_moments": "none"}, "notes_on_the_results": {"notes": ["Two bands meet at the valence top, to within 5 meV."]}, "run_times": {"this_property": ["Our DFT code, r²SCAN+rVV10 single point with band energies, 3 runs (5 atoms, 72 k-points): from 4 s (bands at 68 k-points) to 6 s (bands at 251 k-points) on 4 vCPUs (AMD EPYC), summing to 16 s.", "Our DFT code, r²SCAN+rVV10 single point with band energies, 2 runs (5 atoms, 72 k-points, bands at 320 k-points): 8 to 9 s each on 16 vCPUs (Intel Xeon).", "BoltzTraP2, band interpolation and Boltzmann transport (5 atoms, 3 bands, 547 irreducible k-points): 10 s on 4 vCPUs (AMD EPYC).", "Together these used 6.3 vCPU-minutes."]}}